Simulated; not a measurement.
{"formula": "ZnO", "space_group": "P6_3mc", "property": "point defect", "of": {"defect": "Mn on Zn's site"}, "method": {"name": "HSE06 supercell at one k-point, with the atoms relaxed from where r²SCAN left them after a search in PBEsol, and corrected for its size, with r²SCAN's changes of energy in a larger supercell of 140 atoms", "program": "VASP 6.6.1, with our DFT code for the band gap and the permittivities, and pydefect 0.10.1 for the correction", "known_error": "Twelve levels of V to Ni in five semiconductors, none an oxide or halide, lay 0.2 eV too near the valence band on average and up to 0.75; those tests had no larger supercell and no relaxation in the hybrid. This method failed a later check on 3d metals on a host atom's site, though it would have passed without the cases in Ge. It missed 10 of 29 measured levels, and we allowed at most a fifth. With each missed one put at a band edge, it was off by 22% of the gap on average, and a guess of mid-gap by 22%. That leaves out 16 more, which it hadn't settled or hadn't been run for. Of the 14 in hosts other than Ge it missed 1, and was off by 9%, against that guess's 22%."}, "notes": ["Charges from +3 to −1 were calculated, in a supercell of 72 atoms whose images lie 9.7 Å apart. There, at one mean-value k-point, away from Γ, VASP relaxed 26 defect structures with PBEsol, and then, with r²SCAN, the best at each charge that the defect held. A relaxation stops, often at its first step in the second functional, once it is predicted to gain under 4 meV more in the first or 8 meV in the second, and that gain is counted. One that runs out of steps may have up to 50 meV left. The size correction (after Kumagai and Oba) uses a static permittivity of 8.8 to 9.7 by axis.", "Only the nearest neighbours are listed, so longer bonds may be left out.", "The remaining notes are on the crystal's structure and ground state.", "The gap of an oxide of Zn, Cd, In or tetravalent Sn in r²SCAN is often half the real one."], "caution": "Some of these results are doubtful; see the notes after them.", "structure": {"cell": {"a": 3.235, "c": 5.212}, "sites": [["Zn", "2b", "1/3", "2/3", 0], ["O", "2b", "1/3", "2/3", 0.3795]], "relaxed_in": "r²SCAN", "starting_structure": "a measured one from the Crystallography Open Database"}, "values": {"host_band_gap_eV": 2.53, "stable_charges": [2, 1, 0], "transition_levels": [{"charges": "+2/+1", "above_valence_band_eV": 0.1, "below_conduction_band_eV": 2.43}, {"charges": "+1/0", "above_valence_band_eV": 1.03, "below_conduction_band_eV": 1.49}], "capture_of_a_carrier": {"charge_before": 1, "captures": "electron", "zero_phonon_line_eV": 1.49, "relaxation_energy_eV": 1.25, "mean_phonon_energy_meV": 71, "huang_rhys_factor": 17.6, "classical_barrier_to_nonradiative_capture_eV": 0.01, "emission_peak_if_radiative_eV": null, "emission_width_at_300_K_eV": null}}, "ground_state": {"method": "r²SCAN", "program": "our DFT code", "energy_above_hull_meV_per_atom": 0, "magnetic_order": "none"}, "notes_on_the_results": {"notes": ["VASP then relaxed the perfect cell and four of the defect's structures in HSE06, on the same lattice. The perfect cell's atoms hardly moved. The valence-band top is the perfect cell's highest level, moved by r²SCAN's step from its k-point to the true top, and the gap of 2.5 eV is HSE06's by our DFT code.", "With r²SCAN, VASP also relaxed the states that are stable or nearly so in a larger supercell, of 140 atoms whose images lie 12.4 Å apart, and corrected them likewise. That changed their energies by −0.17 eV at +3, −0.02 eV at +2, +0.02 eV at +1 and 0.00 eV at 0. HSE06 wasn't run in that cell, and its energies at those charges are given the same changes. A still larger cell might move a level by up to as much again, either way.", "As the Fermi level rises through the gap, the defect's charge goes from +2 to +1, then 0. (+2/+1) lies 0.10 eV above the valence-band top and 2.43 eV below the conduction-band bottom. (+1/0) lies 1.03 eV above the valence-band top and 1.49 eV below the conduction-band bottom. No negative state was found to be stable in the gap.", "Counting from the valence-band top, the study from r²SCAN's energies, in the same gap, has (+3/+2) at 0.16 eV; (+2/+1) at 0.65 eV; (+1/0) at 1.41 eV.", "At a charge of +2, with three unpaired electrons and 94% of the atoms' spin on one Mn, it has 4 O at 1.76 to 1.82 Å, where Zn had 4 O at 1.97 Å. At a charge of +1, with four unpaired electrons and 96% of the atoms' spin on one Mn, it has 4 O at 1.88 to 1.91 Å, where Zn had 4 O at 1.97 Å. At a charge of 0, with five unpaired electrons and 96% of the atoms' spin on one Mn, it has 4 O at 2.03 Å, where Zn had 4 O at 1.97 Å.", "The defect's own relaxation in HSE06 gained 0.11 eV at +3, 0.04 eV at +2, 0.01 eV at +1 and 0.00 eV at 0.", "At a charge of +1 the defect can capture an electron from the conduction-band bottom, which frees 1.49 eV. The atoms then move, by 2.3 amu^½ Å in mass-weighted distance, and give 1.25 eV to phonons, so the emission peaks at 0.24 eV. Of that relaxation, 0.25 eV is the correction for the cell's size, mostly for the ions' polarisation beyond it. The motion and its forces are only those within the cell. By the forces that set off that motion, the phonons' mean energy is 71 meV, and so the Huang–Rhys factor is 18. That makes the band 0.70 eV wide at half its height in the cold, and 0.75 eV at 300 K. The two states' parabolas cross 0.01 eV up, which is the classical barrier to capture without light. Any error in HSE06's gap passes into these energies. Stiff modes rule the phonons' mean energy, so the Huang–Rhys factor is a lower bound. This isn't the light of a transition within Mn's own d or f shells, which wasn't calculated. By these energies so much of what the capture frees goes to phonons that it would hardly give light, so its peak and width are only for information. In our one test, HSE06 put the emission of C in GaN 0.6 eV too low.", "Where Mn has a partly filled d or f shell, its levels are less sure, since its starting structures and spins are r²SCAN's, and a hybrid too can misplace such a shell. That near the valence-band top, and at so high a charge, (+2/+1) may not lie in the gap at all, given the error of the correction for the cell's size.", "HSE06 often makes so wide a gap too narrow, by a few tenths of an eV or, in the widest, by over 2 eV, so levels may lie further from one edge or both than is given, and one just inside the true gap may be missed."]}, "run_times": {"this_property": ["Our DFT code, r²SCAN single point (4 atoms, 245 k-points): 4 s on 4 vCPUs (Intel Xeon Platinum 8488C).", "Our DFT code, HSE06 single point with band energies (4 atoms, 405 k-points, bands at 1 k-point): 16 s on 16 vCPUs (AMD EPYC).", "Our DFT code, r²SCAN single point with band energies (4 atoms, 486 k-points, bands at 4 k-points): 6 s on 4 vCPUs (Intel Xeon Platinum 8488C).", "Our DFT code, r²SCAN DFPT Γ-point phonons, permittivity and Born charges with their ground state (4 atoms, 600 k-points, 600-point k-mesh for the density and further k-points of its own for the field's response): 44 s on 4 vCPUs (Intel Xeon).", "pydefect, finite-size charge corrections, 32 runs: 2 to 3 s each on 4 vCPUs, summing to 74 s.", "Its runs, timed or not, include those on the perfect crystal, and the semilocal search for the defect's structures."]}}